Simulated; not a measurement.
{"material": "amorphous SiO₂/largely crystalline HfO₂ with an oxide layer of 50% Sm and 50% Sr", "family": "dipole layers between amorphous silica and largely crystalline hafnia", "design": {"dopant": "Sm", "codopant": "Sr", "share": 50}, "added_cations_1e14_per_cm2": {"Sm": 3.63, "Sr": 3.63}, "method": "Learned potentials made this structure. NEP89 quenched the two films, and PET-MAD relaxed them, and then, with every mass set to 25 u, melted the middle of the stack at 5000 K, held it at 3200 K for 4.5 ps, cooled it to 1400 K in 9 ps and then to 100 K, and relaxed it. r²SCAN in our DFT code at 500 eV (PAW, Γ point, dipole correction) then relaxed it for up to 12 steps, towards 0.12 eV/Å. Atoms tagged 0 stayed where the potentials put them, and those tagged 2 moved as one body. The undoped stacks' and crystalline oxides' values were calculated beforehand in our DFT code, with the same PAW files. A threshold shift is the vacuum step of a blank, which is the same stack with a layer of HfO₂, less this stack's. The learned potential is poor for open 4f shells, so it melted Y in place of Sm, and only the DFT relaxation tells the two apart. There Sm is trivalent, with its 4f electrons held in the core, so their levels are left out of the gap.", "check_against_measurements": "This method missed its check: for six elements, differences between mean shifts were 0.32 V off, where 0.25 was allowed and predicting no change gives 0.44. That supports a large change's direction, and not its size. The other quantities are unchecked. No measured shift was compared for Sm. Measured with Sr alone, in other stacks: the most negative of five caps of unknown dose (Kirsch et al., Applied Physics Letters, 2008), whose shifts were 0.25 to 0.6 V in size (Sivasubramani et al., VLSI Symposium 2007).", "limits": "There is no silicon channel, gate metal or fixed charge, and the layer was put at the interface by hand. The potentials have no explicit long-range electrostatics. PET-MAD's energies favour large dipoles more than r²SCAN's do, so it probably exaggerates differences between layers. The slab's free faces can set its gap. The melt's height is fixed by an assumed volume for each oxide, which the added thickness mostly repeats.", "note": "This is one small glass. Its step scatters from glass to glass by 0.6 to 1.2 V, depending on the layer, so only the mean of many is a prediction. A state's shares are as our DFT code divides it among the atoms, and another division would give other shares.", "caution": "Some of these results are doubtful; see the notes after them.", "zero_of_the_shifts": "The blank only adds HfO₂ to HfO₂, which should shift nothing, yet its vacuum step lies 0.26 ± 0.05 V from that of the stack with no layer, for an unknown cause. So the zero of these shifts is unsure by about that much, and those from the blank were mostly more negative than the measured ones.", "threshold_shift_of_all_cells_V": {"mean": -0.923, "standard_error": 0.067, "cells": 128, "mean_from_the_stack_with_no_layer": -0.659}, "r2SCAN": {"vacuum_step_hafnia_less_silica_eV": 0.349, "slab_gap_eV": 3.494, "highest_filled_state_shares": {"Si": 0.0, "O": 0.94, "Hf": 0.06, "Sm": 0.0, "Sr": 0.0}, "lowest_empty_state_shares": {"Si": 0.11, "O": 0.61, "Hf": 0.03, "Sm": 0.17, "Sr": 0.08}, "threshold_shift_V": -0.97, "largest_force_left_eV_per_angstrom": 0.073, "dopants": {"Sm": {"effective_coordination_number": 4.72, "oxygen_bond_angstrom": 2.26, "share_of_its_oxygens_on_Si": 0.47, "share_of_its_oxygens_on_Hf": 0.59}, "Sr": {"effective_coordination_number": 5.59, "oxygen_bond_angstrom": 2.508, "share_of_its_oxygens_on_Si": 0.67, "share_of_its_oxygens_on_Hf": 0.39}}, "Si_O_Si_bridges": 41, "oxygens_on_one_Si": 14, "O_O_bonds": 0}, "structure_from_the_learned_potentials": {"cell_angstrom": [10.5, 10.5, 30.0], "elements": "Si O O Si Si O O O O Si O O O Si O Si O Si O O O O Si O Si Si Si Si O O Si O O O Si Si Si Si O O O O Si O O O Si O O O O O O O O Si O O O O O O O O O Si O Si O Si O Si O O O Hf O O Hf O Hf Hf Hf O O Hf Hf O Hf O O O Hf O Hf O O O O O Hf Hf O O Hf O Hf O O O O O O Hf Hf O O Hf O O O O O Hf O Hf O O O Hf O Hf O O O Hf Hf O O Hf O O O O Sm O O Sr Sm Sm O O O O Sr O Sr O O Sm O Sr", "tags": "011110101110101011011100011100110011010010000101001111111101111000100001212211212121211222211211112122212211112111122122121122222212211212112121111111111111111111", "positions_angstrom": [[6.169, 8.598, 8.83], [1.073, 6.926, 11.722], [9.898, 2.821, 10.548], [0.71, 7.177, 13.292], [8.242, 7.698, 12.584], [3.147, 6.063, 7.071], [2.848, 8.778, 10.592], [7.966, 6.501, 6.327], [5.49, 8.135, 10.198], [9.316, 10.081, 11.203], [7.972, 2.575, 15.958], [3.481, 0.656, 8.49], [7.896, 6.366, 18.689], [1.668, 5.991, 7.761], [5.023, 1.126, 10.516], [1.436, 3.488, 6.462], [3.438, 9.394, 15.294], [1.924, 9.652, 14.868], [7.749, 8.847, 9.021], [7.262, 5.208, 15.853], [4.644, 3.32, 11.937], [1.258, 5.954, 14.147], [9.06, 3.06, 6.807], [9.16, 4.525, 7.452], [2.323, 1.757, 8.678], [9.99, 2.263, 12.103], [2.159, 1.914, 13.473], [2.224, 7.264, 10.66], [2.502, 4.258, 5.448], [5.231, 5.897, 5.671], [8.765, 7.81, 9.765], [10.222, 0.569, 12.128], [0.892, 1.212, 9.2], [1.892, 6.64, 9.241], [4.288, 8.245, 11.247], [7.966, 3.963, 16.79], [6.396, 6.218, 6.815], [6.368, 6.047, 14.749], [6.425, 4.864, 7.752], [9.197, 1.808, 7.841], [9.599, 7.273, 13.328], [5.918, 7.503, 7.67], [6.14, 3.351, 7.175], [2.119, 2.193, 7.126], [5.834, 2.175, 8.244], [3.01, 1.329, 12.224], [3.899, 4.96, 6.098], [4.736, 8.897, 12.597], [10.445, 3.09, 5.867], [4.702, 3.563, 6.426], [2.931, 2.833, 14.524], [0.883, 2.754, 12.84], [8.733, 2.509, 13.03], [1.317, 8.598, 13.797], [3.631, 6.688, 11.364], [3.918, 2.173, 11.139], [2.946, 2.698, 9.888], [8.866, 0.579, 10.01], [7.493, 2.953, 6.292], [5.55, 5.045, 13.881], [8.112, 7.055, 11.09], [9.935, 8.773, 10.414], [0.95, 9.772, 16.2], [9.209, 6.753, 8.658], [0.376, 6.528, 6.84], [5.028, 0.92, 8.909], [8.271, 9.341, 12.295], [9.854, 1.72, 9.323], [5.696, 10.062, 8.409], [9.309, 6.097, 7.21], [1.32, 4.409, 7.821], [0.6, 8.383, 17.02], [7.359, 10.218, 22.734], [9.295, 8.893, 20.726], [2.105, 2.483, 24.499], [5.609, 3.854, 23.024], [9.44, 4.571, 16.982], [0.39, 0.753, 18.931], [3.861, 6.438, 24.127], [1.962, 8.897, 20.878], [2.109, 3.853, 23.026], [5.518, 10.076, 19.271], [9.108, 9.105, 23.027], [5.608, 3.539, 20.904], [5.611, 5.293, 24.55], [7.2, 2.45, 20.313], [0.423, 7.429, 20.42], [7.357, 7.693, 22.542], [0.361, 6.44, 24.127], [0.356, 7.692, 22.542], [9.108, 7.734, 24.5], [5.543, 1.062, 20.614], [2.092, 10.218, 19.383], [5.61, 0.043, 24.549], [2.233, 4.841, 19.143], [8.664, 10.312, 17.043], [5.328, 2.16, 16.213], [0.434, 3.585, 19.054], [2.106, 7.733, 24.502], [2.126, 1.117, 20.76], [2.108, 9.104, 23.028], [7.36, 6.439, 24.126], [3.853, 7.692, 22.543], [5.674, 9.661, 17.037], [0.359, 1.19, 24.124], [0.359, 10.217, 22.736], [0.32, 2.216, 20.444], [5.503, 8.868, 20.902], [7.082, 1.002, 18.716], [2.233, 4.425, 17.026], [0.355, 2.441, 22.54], [5.737, 6.36, 20.544], [7.6, 3.673, 18.392], [9.266, 4.938, 19.185], [7.437, 7.345, 20.414], [9.109, 0.043, 24.55], [3.852, 2.441, 22.541], [6.788, 0.898, 16.653], [0.36, 4.969, 22.737], [2.109, 0.042, 24.551], [8.959, 3.644, 20.807], [5.606, 2.484, 24.495], [2.164, 6.319, 20.671], [4.017, 7.274, 20.456], [2.112, 5.291, 24.552], [3.859, 1.19, 24.125], [9.106, 2.484, 24.496], [3.859, 4.968, 22.736], [5.606, 7.734, 24.498], [9.109, 3.855, 23.024], [0.463, 6.094, 18.737], [7.36, 1.191, 24.123], [3.858, 10.217, 22.737], [8.939, 1.197, 20.487], [2.176, 3.627, 20.906], [5.608, 9.105, 23.026], [3.888, 2.305, 20.447], [7.354, 2.444, 22.54], [3.724, 3.442, 18.839], [8.999, 10.264, 19.104], [9.11, 5.293, 24.55], [0.458, 8.778, 18.607], [7.36, 4.97, 22.734], [5.552, 7.168, 15.621], [5.492, 9.209, 14.509], [3.789, 8.834, 18.989], [3.726, 6.243, 18.652], [9.442, 0.762, 14.843], [3.977, 7.716, 17.131], [3.386, 2.557, 16.882], [1.911, 7.47, 16.742], [7.128, 7.256, 13.734], [7.3, 8.948, 19.106], [9.93, 7.554, 16.342], [7.701, 7.882, 16.95], [3.682, 0.845, 18.667], [6.362, 2.719, 13.707], [1.562, 0.636, 14.296], [9.263, 6.287, 20.778], [0.676, 5.592, 16.255], [6.94, 0.264, 14.71], [3.321, 4.914, 13.101]]}, "structure_after_r2SCAN": {"cell_angstrom": [10.5, 10.5, 30.0], "elements": "Si O O Si Si O O O O Si O O O Si O Si O Si O O O O Si O Si Si Si Si O O Si O O O Si Si Si Si O O O O Si O O O Si O O O O O O O O Si O O O O O O O O O Si O Si O Si O Si O O O Hf O O Hf O Hf Hf Hf O O Hf Hf O Hf O O O Hf O Hf O O O O O Hf Hf O O Hf O Hf O O O O O O Hf Hf O O Hf O O O O O Hf O Hf O O O Hf O Hf O O O Hf Hf O O Hf O O O O Sm O O Sr Sm Sm O O O O Sr O Sr O O Sm O Sr", "tags": "011110101110101011011100011100110011010010000101001111111101111000100001212211212121211222211211112122212211112111122122121122222212211212112121111111111111111111", "positions_angstrom": [[6.169, 8.598, 8.83], [1.036, 7.242, 11.632], [9.879, 2.913, 10.436], [0.76, 7.457, 13.219], [8.301, 7.823, 12.59], [3.147, 6.063, 7.071], [2.906, 8.893, 10.403], [7.966, 6.501, 6.327], [5.523, 8.114, 10.197], [9.336, 10.183, 11.187], [8.016, 3.007, 16.0], [3.481, 0.656, 8.49], [7.736, 6.87, 18.733], [1.668, 5.991, 7.761], [5.04, 1.174, 10.506], [1.436, 3.488, 6.462], [3.348, 9.806, 15.198], [1.82, 9.996, 14.8], [7.749, 8.847, 9.021], [7.148, 5.56, 15.861], [4.715, 3.471, 11.835], [1.438, 6.285, 14.045], [9.06, 3.06, 6.807], [9.16, 4.525, 7.452], [2.323, 1.757, 8.678], [10.032, 2.433, 12.012], [2.159, 2.159, 13.381], [2.222, 7.42, 10.582], [2.502, 4.258, 5.448], [5.231, 5.897, 5.671], [8.804, 7.856, 9.759], [10.233, 0.737, 12.044], [0.892, 1.212, 9.2], [1.892, 6.64, 9.241], [4.287, 8.364, 11.182], [7.891, 4.392, 16.831], [6.396, 6.218, 6.815], [6.312, 6.398, 14.734], [6.425, 4.864, 7.752], [9.197, 1.808, 7.841], [9.647, 7.384, 13.353], [5.918, 7.503, 7.67], [6.14, 3.351, 7.175], [2.119, 2.193, 7.126], [5.834, 2.175, 8.244], [3.101, 1.48, 12.244], [3.899, 4.96, 6.098], [4.697, 9.095, 12.491], [10.445, 3.09, 5.867], [4.702, 3.563, 6.426], [2.868, 3.106, 14.445], [0.968, 2.984, 12.596], [8.836, 2.759, 12.989], [1.24, 8.922, 13.73], [3.583, 6.841, 11.35], [3.982, 2.28, 11.11], [2.972, 2.725, 9.848], [8.811, 0.641, 9.997], [7.493, 2.953, 6.292], [5.496, 5.391, 13.859], [8.198, 7.132, 11.113], [9.944, 8.892, 10.35], [0.842, 10.202, 16.119], [9.209, 6.753, 8.658], [0.376, 6.528, 6.84], [5.028, 0.92, 8.909], [8.318, 9.455, 12.281], [9.854, 1.72, 9.323], [5.696, 10.062, 8.409], [9.309, 6.097, 7.21], [1.32, 4.409, 7.821], [0.479, 8.863, 17.023], [7.267, 10.834, 22.74], [9.215, 9.482, 20.722], [2.014, 3.098, 24.506], [5.518, 4.47, 23.03], [9.318, 5.09, 17.033], [0.298, 1.301, 18.945], [3.769, 7.053, 24.133], [1.886, 9.47, 20.874], [2.017, 4.468, 23.033], [5.428, 10.629, 19.268], [9.017, 9.72, 23.033], [5.527, 4.111, 20.905], [5.52, 5.908, 24.556], [7.113, 3.014, 20.318], [0.33, 7.99, 20.44], [7.266, 8.308, 22.549], [0.269, 7.055, 24.133], [0.264, 8.307, 22.548], [9.017, 8.35, 24.506], [5.464, 1.635, 20.59], [2.007, 10.785, 19.389], [5.519, 0.658, 24.556], [2.136, 5.395, 19.172], [8.603, 10.767, 17.048], [5.362, 2.677, 16.163], [0.345, 4.126, 19.044], [2.014, 8.348, 24.508], [2.05, 1.688, 20.751], [2.017, 9.719, 23.034], [7.269, 7.055, 24.132], [3.762, 8.307, 22.55], [5.61, 10.154, 16.981], [0.268, 1.806, 24.131], [0.267, 10.833, 22.742], [0.229, 2.782, 20.452], [5.398, 9.468, 20.907], [7.007, 1.522, 18.694], [2.206, 4.963, 17.026], [0.264, 3.056, 22.546], [5.614, 6.955, 20.618], [7.494, 4.154, 18.419], [9.17, 5.505, 19.204], [7.322, 7.902, 20.447], [9.017, 0.658, 24.556], [3.761, 3.056, 22.547], [6.761, 1.354, 16.642], [0.269, 5.584, 22.743], [2.018, 0.657, 24.557], [8.879, 4.222, 20.814], [5.515, 3.1, 24.502], [2.049, 6.884, 20.702], [3.895, 7.867, 20.49], [2.02, 5.907, 24.558], [3.768, 1.806, 24.131], [9.015, 3.1, 24.502], [3.768, 5.583, 22.743], [5.515, 8.349, 24.504], [9.018, 4.47, 23.03], [0.366, 6.645, 18.754], [7.268, 1.806, 24.129], [3.767, 10.832, 22.743], [8.846, 1.768, 20.484], [2.079, 4.204, 20.91], [5.517, 9.72, 23.032], [3.815, 2.885, 20.473], [7.263, 3.059, 22.546], [3.648, 4.004, 18.866], [8.907, 10.812, 19.127], [9.019, 5.908, 24.556], [0.379, 9.319, 18.589], [7.268, 5.585, 22.74], [5.538, 7.58, 15.552], [5.468, 9.654, 14.418], [3.707, 9.383, 18.979], [3.642, 6.764, 18.727], [9.44, 1.147, 14.917], [3.915, 8.172, 17.106], [3.354, 3.019, 16.885], [1.788, 7.956, 16.714], [7.158, 7.473, 13.7], [7.199, 9.477, 19.111], [9.8, 8.046, 16.346], [7.594, 8.361, 16.98], [3.617, 1.381, 18.658], [6.473, 3.117, 13.683], [1.44, 0.948, 14.175], [9.167, 6.87, 20.786], [0.586, 6.037, 16.159], [6.962, 0.741, 14.672], [3.341, 5.08, 13.03]]}, "notes_on_the_results": {"known_limit": "Where our DFT code holds a lanthanide's 4f shell in the core, it uses pslibrary's PAW files with an added f projector. That projector was set by agreement with VASP, so a repeat in VASP isn't wholly independent. "}, "run_times": ["melt and quench of 2 cells with the learned potential PET-MAD, 64 runs (162 atoms): 2,085 to 5,682 s each on 4 vCPUs (AMD EPYC, Intel Xeon).", "r²SCAN relaxation in our DFT code, 128 runs (162 atoms): 158 to 825 s each on 16 vCPUs (AMD EPYC, Intel Xeon).", "HSE06 single point in our DFT code, 4 runs (162 atoms): 717 to 1,024 s each on 16 vCPUs (Intel Xeon)."]}